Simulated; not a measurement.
{"formula": "K4Ru2OCl10", "space_group": "I4/mmm", "property": "surface energy and band edges", "of": {"face": "(0 0 1)", "termination": "half a plane of K, with Cl at 0.11 Å beneath it as cut"}, "method": {"name": "r²SCAN+rVV10 on a slab, with HSE06 for the band edges that are marked so", "program": "dft", "known_error": "In our tests on ten faces, ionisation energies were on average 0.4 eV off in HSE06 and 0.8 in r²SCAN, and up to 1.1 and 1.7 too low (MgO), and seven faces' affinities 0.3 and 0.4 eV off on average, and up to 0.9 and 1.2; the surface energy is untested."}, "notes": ["The cut leaves half of one plane on each side, and a face that ends in a whole plane can have very different values.", "The cut breaks 24.1 K–Cl (3.39 to 3.53 Å) bonds per nm², for the two new faces together.", "The slab is bare and stoichiometric. A learned potential (PET-OMat) chose its cut and starting positions, from which r²SCAN+rVV10 relaxed it, with its middle held. A reconstruction may have been missed."], "caution": "The crystal's structure or ground state is in some doubt; see the notes after the results.", "values": {"surface_energy_J_per_m2": 0.3, "ionisation_energy_eV": 5.29, "electron_affinity_eV": 4.54, "ionisation_energy_hse06_eV": 6.11, "electron_affinity_hse06_eV": 4.54, "gap_at_face_eV": 0.75, "tensile_surface_stress_averaged_over_directions_N_per_m": -0.1, "outer_atoms_move_out_from_slab_middle_A": {"K": -0.45}}, "structure": {"cell": {"a": 7.055, "c": 16.827}, "sites": [["K", "4c", 0, 0.5, 0], ["K", "4d", 0, 0.5, 0.25], ["Ru", "4e", 0, 0, 0.1059], ["O", "2a", 0, 0, 0], ["Cl", "4e", 0, 0, 0.2436], ["Cl", "16m", 0.2381, 0.2381, 0.114]], "relaxed_in": "r²SCAN+rVV10", "starting_structure": "a calculated one from the Materials Project", "slab": {"atoms": 51, "thickness_A": 25.2, "surface_cell": {"a": 7.05, "b": 7.05, "gamma": 90.0}}}, "ground_state": {"method": "r²SCAN+rVV10", "program": "dft", "energy_above_hull_meV_per_atom": 0, "magnetic_order": "none"}, "notes_on_the_results": {"notes": ["The band edges in HSE06 rest on its gap for the crystal, of 1.57 eV. In our tests on eight semiconductors of Ru or Ir, HSE06's gaps were 0.3 eV wider than measured on average, and r²SCAN's were the nearer in six.", "The remaining notes are on the crystal's structure and ground state.", "At its size, the gap in r²SCAN+rVV10 is typically 20 to 40% too narrow, by our tests, and can be under half the real one."]}, "run_times": {"this_property": ["The learned potential PET-OMat, first guess at the structure, which DFT may not use (17 atoms): 12 s on 4 vCPUs (AMD EPYC).", "The learned potential PET-OMat, screening and relaxations of candidate slabs, 3 runs (at most 128 atoms): from 85 s (1 face) to 10 min (12 faces) on 16 vCPUs, summing to 16 min.", "r²SCAN+rVV10 single point, 19 runs: from 18 s (34 atoms, 9 k-points, cell with vacuum) to 13 min (170 atoms, 16 k-points, cell with vacuum) on 16 vCPUs (AMD EPYC), summing to 42 min.", "r²SCAN+rVV10 single point, 3 runs (17 atoms): from 14 s (4×4×4 k-mesh) to 36 s (128 k-points) on 4 vCPUs (AMD EPYC), summing to 82 s.", "r²SCAN+rVV10 relaxation in a fixed cell, 7 runs (cell with vacuum): from 29 s (34 atoms, 16 k-points, 7 steps) to 12 min (170 atoms, 12 k-points, 6 steps) on 16 vCPUs (AMD EPYC), summing to 22 min.", "r²SCAN+rVV10 single point with band energies, 3 runs (cell with vacuum): from 47 s (51 atoms, 16 k-points, bands at 16 k-points) to 12 min (170 atoms, 16 k-points, bands at 10 k-points) on 16 vCPUs (AMD EPYC), summing to 16 min.", "r²SCAN+rVV10 single point with band energies, 2 runs (17 atoms, bands at 1 k-point): 9 s (32 k-points) and 15 s (75 k-points) on 4 vCPUs (AMD EPYC).", "HSE06 single point with band energies (17 atoms, 32 k-points, bands at 1 k-point): 26 s on 16 vCPUs (AMD EPYC).", "HSE06 single point, 3 runs (cell with vacuum): from 76 s (34 atoms, 9 k-points) to 11 min (102 atoms, 3 k-points) on 16 vCPUs (AMD EPYC), summing to 16 min.", "Together these used 30 vCPU-hours.", "These runs were for 6 cuts of its faces together."]}}